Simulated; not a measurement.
{"formula": "ZnGa11", "space_group": "P6/mmm", "property": "electric field gradients and quadrupole couplings", "method": {"name": "r²SCAN", "program": "dft", "known_error": "In our tests on 74 crystals, 83 quadrupole couplings of various elements lay typically 10% from the measured ones, and within 25% four times in five, though small ones can be far off."}, "caution": "Some of these results are doubtful; see the notes after them.", "values": {"sites": null}, "structure": {"cell": {"a": 9.425, "c": 2.786}, "sites": [["Zn", "1a", 0, 0, 0], ["Ga", "2c", "1/3", "2/3", 0], ["Ga", "3f", 0.5, 0, 0], ["Ga", "6m", 0.1674, 0.3348, 0.5]], "relaxed_in": "r²SCAN", "starting_structure": "a calculated one from the Alexandria database"}, "ground_state": {"method": "r²SCAN", "program": "dft", "energy_above_hull_meV_per_atom": 162, "magnetic_order": "none"}, "notes_on_the_results": {"notes": ["The gradients are for atoms at rest. Vzz is the tensor's principal value of largest size, in 10²¹ V/m², and η its asymmetry. C_Q is the size of eQVzz/h, for ⁶⁹Ga, which has spin 3/2 and Q = +171 mb (Stone, IAEA, INDC(NDS)-0833, 2021). A site's number counts its element's sites in the structure's order. None is given as a value, since a gradient at Ga didn't settle.", "The gradient at Ga1 didn't settle, since its Vzz of about −0.95 changes by 0.24 on a coarser mesh of k-points.", "At Ga2, Vzz = +3.69 at right angles to c and η = 0.56, so ⁶⁹Ga has C_Q = 15.3 MHz and its NQR line at 8.02 MHz. A coarser mesh of k-points changes it by 11%.", "At Ga3, Vzz = +2.62 at right angles to c and η = 0.11, so ⁶⁹Ga has C_Q = 10.8 MHz and its NQR line at 5.43 MHz.", "By Löwdin's projections, Ga2's p orbital along the axis of Vzz holds 0.52 electrons, and the two across it 0.60 each on average; Ga3's p orbital along the axis of Vzz holds 0.65 electrons, and the two across it 0.63 each on average. These counts move charge from anions to cations, so they compare only between sites with like neighbours, and to about 0.03 electron. In our tests an imbalance of under 0.2 electron followed the gradient poorly.", "Vzz at other sites: Zn −2.25.", "At another element's site that isn't called unsure, a coarser mesh of k-points may change the gradient by up to a quarter, or by 0.04 × 10²¹ V/m² where it is small."]}, "run_times": {"this_property": ["r²SCAN single point with electric field gradients (12 atoms, 1,127 k-points): 10 s on 16 vCPUs (AMD EPYC).", "r²SCAN single point with electric field gradients (12 atoms, 486 k-points): 28 s on 4 vCPUs (AMD EPYC).", "r²SCAN single point (12 atoms, 459 k-points): 33 s on 4 vCPUs (AMD EPYC).", "Together these used 6.7 vCPU-minutes."]}}